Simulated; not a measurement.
{"formula": "K2NiFe(CN)6", "space_group": "Fm-3m", "property": "band gap", "method": {"name": "HSE06, without phonons or spin–orbit coupling", "program": "dft", "known_error": "In our tests on 44 magnetic insulators of 3d metals, HSE06 missed the measured gap, mostly an edge of absorption, by 0.7 eV on average, and was usually too wide."}, "notes": ["The least direct gap is taken within one spin.", "If this gap lies between the filled and the empty d levels of Fe, HSE06 may overstate it, since in pyrite it sets such levels over 1 eV farther apart than GW does (Zhang and Jiang, 2021, Front. Chem. 9, 747972).", "HSE06 can open a false gap in a magnetic chalcogenide, pnictide or intermetallic compound of V, Cr, Fe, Co or Ni that is really a metal, or make a real gap far too wide: in one of our tests three times the measured one.", "Excitations within a partly filled d shell can absorb light far below this gap.", "The remaining notes are on the crystal's structure and ground state.", "r²SCAN can choose the wrong magnetic order, or give one to a crystal that really has none."], "caution": "The crystal's structure or ground state is in some doubt; see the notes after the results.", "structure": {"cell": {"a": 10.159}, "sites": [["K", "8c", 0.25, 0.25, 0.25], ["Ni", "4a", 0, 0, 0], ["Fe", "4b", 0.5, 0.5, 0.5], ["C", "24e", 0.3156, 0, 0], ["N", "24e", 0.2007, 0, 0]], "relaxed_in": "r²SCAN", "starting_structure": "a calculated one from the Materials Project"}, "values": {"band_gap_eV": 5.11, "gap_type": "between opposite spins", "valence_top_at": "X", "conduction_bottom_at": "Γ", "least_direct_gap_eV": 5.27, "least_direct_gap_at": "Γ"}, "ground_state": {"method": "r²SCAN", "program": "dft", "energy_above_hull_meV_per_atom": 87, "band_gap_eV": 3.16, "magnetic_order": "ferromagnetic", "kind_of_order_is_decided_in_this_method": false}, "notes_on_the_results": {"notes": ["The valence top is in the minority spin, and the conduction bottom in the other.", "The remaining notes are on the crystal's structure and ground state.", "The magnetic order is undecided, since the lowest states are too close to rank with confidence. The spins lie 7.2 Å or more apart and hardly couple, so they would be paramagnetic at all but the lowest temperatures.", "The gap depends on the order: in r²SCAN and on the same k-points, another state, with opposed spins and no net moment, has a gap that is 0.09 eV wider."]}, "run_times": {"this_property": ["HSE06 single point with band energies (16 atoms, 3×3×3 k-mesh, bands at 3 k-points, spin-polarised): 41 s on 16 vCPUs (AMD EPYC)."]}}